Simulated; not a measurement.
{"formula": "La2TiPt4Ge3", "space_group": "P-4m2", "property": "magnetic moments under pressure", "method": {"name": "r²SCAN, from cells of slightly less and more volume with the shape and atoms relaxed, at 0 K", "program": "dft", "known_error": "In our tests of r²SCAN on three strongly magnetic metals, the net moment's fall with pressure was within 12% of the measured one in two of them, but three times too small in YFe₂, and in 29 crystals whose d ln m/d ln V was 1 or more, another meta-GGA found no magnetic order in half, and typically differed by a factor of two in the rest."}, "notes": ["The values leave out spin–orbit coupling."], "caution": "The crystal's structure or ground state is in some doubt; see the notes after the results.", "values": {"log_moment_slope_with_log_volume": 14.8, "hydrostatic_bulk_modulus_GPa": 134}, "structure": {"cell": {"a": 4.352, "c": 10.334}, "sites": [["La", "2g", 0, 0.5, 0.2538], ["Ti", "1a", 0, 0, 0], ["Pt", "1c", 0.5, 0.5, 0.5], ["Pt", "1d", 0, 0, 0.5], ["Pt", "2g", 0, 0.5, 0.8682], ["Ge", "1b", 0.5, 0.5, 0], ["Ge", "2g", 0, 0.5, 0.6289]], "relaxed_in": "r²SCAN", "starting_structure": "a calculated one from the Alexandria database"}, "ground_state": {"method": "r²SCAN", "program": "dft", "energy_above_hull_meV_per_atom": 58, "magnetic_order": "antiferromagnetic", "kind_of_order_is_decided_in_this_method": false}, "notes_on_the_results": {"notes": ["With 2% less and more volume (steps of 0.02 in ln V), and the shape and atoms relaxed, in the same magnetic order, the pressure changes by +2.81 and −2.54 GPa, which is a bulk modulus of 134 GPa. Each 1% of volume changes a by 0.33% and c by 0.33%.", "The integral of the spin density's size, which is 0.09 μB per atom, changes by −31.85% when squeezed and by +27.37% when stretched, so d ln m/d ln V is 14.80.", "The remaining notes are on the crystal's structure and ground state.", "The magnetic order is undecided, since the lowest states are too close to rank with confidence. DFT often gives a metal weak moments that the real one lacks, so this one's may not be real."]}, "run_times": {"this_property": ["r²SCAN relaxation in a fixed cell, 6 runs (20 atoms, 256 k-points, spin-polarised): from 2.1 min (1 step) to 6.4 min (4 steps) on 16 vCPUs (Intel Xeon), summing to 26 min."]}}